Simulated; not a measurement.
{"formula": "Sr2Ag2Ge", "space_group": "C2/m", "property": "Bader charges", "method": {"name": "r²SCAN, with Bader's analysis of the density", "program": "our DFT code", "known_error": "In our tests on over 100 crystals, our DFT code's and VASP's mean charges of an element differed by 0.01 e in the median, and by about 0.3 e at most, in perchlorates, where our DFT code's match a calculation with all the electrons."}, "notes": ["Sites are numbered by element in the order of the structure's list, and are given only where an element's atoms differ by 0.05 e or more.", "A Bader charge is not an oxidation state: in a salt it's usually smaller, and in an alloy it also counts how the atoms share the space.", "Our own script averages the atoms' charges, and gives any maximum of the density on a bond between two like atoms of a non-metal or metalloid to those atoms.", "Electrons between the atoms, as in an electride, count as an atom's unless the density has a maximum there."], "structure": {"cell": {"a": 11.501, "b": 4.539, "c": 12.114, "beta": 114.93}, "sites": [["Sr", "4i", 0.0939, 0, 0.387], ["Sr", "4i", 0.3038, 0, 0.8701], ["Ag", "4i", 0.0401, 0, 0.9075], ["Ag", "4i", 0.3893, 0, 0.3841], ["Ge", "4i", 0.4318, 0, 0.18]], "relaxed_in": "r²SCAN", "starting_structure": "a calculated one from the Alexandria database"}, "values": {"mean_charges_e": {"Sr": 1.37, "Ag": -0.85, "Ge": -1.05}, "charges_of_unlike_sites_e": {"Sr1": 1.34, "Sr2": 1.41, "Ag1": -0.66, "Ag2": -1.03}, "mean_basin_volumes_Å3": {"Sr": 22.0, "Ag": 33.5, "Ge": 32.4}}, "ground_state": {"method": "r²SCAN", "program": "our DFT code", "energy_above_hull_meV_per_atom": 79, "magnetic_order": "none"}, "run_times": {"this_property": ["Our DFT code, r²SCAN single point with Bader charges (10 atoms, 384 k-points): 31 s on 16 vCPUs (Intel Xeon)."]}}